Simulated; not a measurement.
{"formula": "Mg3Ni8Sn", "space_group": "R3m", "property": "Bader charges", "method": {"name": "r²SCAN, with Bader's analysis of the density", "program": "our DFT code", "known_error": "In our tests on over 100 crystals, our DFT code's and VASP's mean charges of an element differed by 0.01 e in the median, and by about 0.3 e at most, in perchlorates, where our DFT code's match a calculation with all the electrons."}, "notes": ["Sites are numbered by element in the order of the structure's list, and are given only where an element's atoms differ by 0.05 e or more.", "A Bader charge is not an oxidation state: in a salt it's usually smaller, and in an alloy it also counts how the atoms share the space.", "Our own script averages the atoms' charges, and gives any maximum of the density on a bond between two like atoms of a non-metal or metalloid to those atoms.", "Electrons between the atoms, as in an electride, count as an atom's unless the density has a maximum there.", "The values leave out spin–orbit coupling."], "structure": {"cell": {"a": 4.791, "c": 23.507}, "sites": [["Mg", "3a", 0, 0, 0], ["Mg", "3a", 0, 0, 0.1238], ["Mg", "3a", 0, 0, 0.4959], ["Ni", "3a", 0, 0, 0.3107], ["Ni", "3a", 0, 0, 0.8102], ["Ni", "9b", 0.1661, 0.8339, 0.8936], ["Ni", "9b", 0.1673, 0.8327, 0.3939], ["Sn", "3a", 0, 0, 0.6217]], "relaxed_in": "r²SCAN", "starting_structure": "a calculated one from the Alexandria database"}, "values": {"mean_charges_e": {"Mg": 1.61, "Ni": -0.63, "Sn": 0.21}, "charges_of_unlike_sites_e": {"Ni1": -0.46, "Ni2": -0.79, "Ni3": -0.56, "Ni4": -0.7}, "mean_basin_volumes_Å3": {"Mg": 5.5, "Ni": 15.0, "Sn": 19.1}}, "ground_state": {"method": "r²SCAN", "program": "our DFT code", "energy_above_hull_meV_per_atom": 39, "magnetic_order": "none"}, "run_times": {"this_property": ["Our DFT code, r²SCAN single point with Bader charges (12 atoms, 784 k-points): 1.8 min on 4 vCPUs (Intel Xeon)."]}}